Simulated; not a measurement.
{"formula": "SrFeAl3", "space_group": "Pm-3m", "property": "electric field gradients and quadrupole couplings", "method": {"name": "r²SCAN", "program": "dft", "known_error": "In our tests on 74 crystals, none a known magnet or with a U, 83 quadrupole couplings lay typically 10% from the measured ones, but small ones can be far off, and in four salts with nearly degenerate d orbitals Fe's Mössbauer splittings were mostly 1.6 to 3 times too large."}, "notes": ["The gradients are for atoms at rest. Vzz is the tensor's principal value of largest size. A coupling is the size of eQVzz/h, for the isotope's tabulated quadrupole moment Q (Stone, IAEA, INDC(NDS)-0833, 2021).", "The gradients are those of the magnetic state, whose order, uneven filling of the orbitals or slight distortion can give a site a gradient or an asymmetry that the structure's symmetry forbids. Where it makes a site's atoms differ, the largest is given. An NQR line leaves out the hyperfine field of that order, which would split it.", "The remaining notes are on the crystal's structure and ground state.", "r²SCAN puts the magnetic metals Cr, Fe and Co too low in energy beside many of their compounds, so one that has been made can seem unstable, most of all where that element is among its competing phases.", "r²SCAN can give a metal moments that are too large, or that the real one lacks, and can choose the wrong order."], "values": {"sites": {"Sr": {"Vzz_1e21_V_per_m2": 0.0}, "Fe": {"Vzz_1e21_V_per_m2": 0.0}, "Al": {"Vzz_1e21_V_per_m2": -5.82, "asymmetry": 0.0, "Vzz_axis": "along ⟨100⟩ (towards a neighbouring Fe)", "isotope": "27Al", "quadrupole_coupling_size_MHz": 20.6, "highest_NQR_line_MHz": 6.19}}}, "structure": {"cell": {"a": 4.622}, "sites": [["Sr", "1a", 0, 0, 0], ["Fe", "1b", 0.5, 0.5, 0.5], ["Al", "3c", 0, 0.5, 0.5]], "relaxed_in": "r²SCAN", "starting_structure": "a calculated one from the Alexandria database"}, "ground_state": {"method": "r²SCAN", "program": "dft", "energy_above_hull_meV_per_atom": 96, "magnetic_order": "ferromagnetic"}, "notes_on_the_results": {"notes": ["Among the atoms of Al, Vzz lies along 3 different directions.", "By Löwdin's projections, Al's p orbital along the axis of Vzz holds 0.83 electrons, and the two across it 0.62 each on average. These counts move charge from anions to cations, so they compare only between sites with like neighbours, and to about 0.03 electron. In our tests such counts followed large changes of a gradient, but not always those of about 10%."]}, "run_times": {"this_property": ["r²SCAN single point with electric field gradients, 2 runs (5 atoms, spin-polarised): 28 s (2,048 k-points) and 46 s (4,000 k-points) on 4 vCPUs (AMD EPYC).", "r²SCAN single point (5 atoms, 864 k-points, spin-polarised): 13 s on 4 vCPUs (AMD EPYC).", "Together these used 5.8 vCPU-minutes."]}}